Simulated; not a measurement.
{"formula": "GaAlN2", "space_group": "Pmc2_1", "property": "Seebeck coefficient against doping and temperature", "of": {"carriers": "holes"}, "method": {"name": "Boltzmann equation at a constant relaxation time, on HSE06's bands with spin–orbit coupling, as our own script fitted them to its levels and r²SCAN's", "program": "The DFT code and BoltzTraP2 26.3.1"}, "notes": ["BoltzTraP2 interpolated the bands from 190 k-points that symmetry leaves distinct, and misses further points near the edges by about 1 meV.", "Each mass is that of one parabolic band with as many holes and the same conductivity or Seebeck coefficient.", "The values without an axis are for grains of all orientations side by side.", "While one sign of carrier conducts, the coefficient depends on how the relaxation time changes with energy, and not on its length. The second set of values has scattering in proportion to the density of states, which in doped crystals missed measurements by more, nearly always falling short, and sometimes had the wrong sign.", "Doping only moves the Fermi level in the static crystal's bands, which is crude at 10²¹ per cm³. Phonon drag and polarons are left out, and whether the crystal can be so doped or so heated isn't calculated.", "The remaining notes are on the crystal's structure and ground state.", "The gap in r²SCAN is typically 20 to 30% too narrow, by our tests."], "caution": "Some of these results are doubtful; see the notes after them.", "values": {"net_doping_per_cm3": [1e+18, 1e+19, 1e+20, 1e+21], "seebeck_coefficient_microvolt_per_K": {"300 K": [628, 431, 243, 99], "600 K": [738, 540, 344, 166], "900 K": [794, 596, 399, 210]}, "seebeck_coefficient_with_scattering_by_density_of_states_microvolt_per_K": {"300 K": [542, 346, 170, 65], "600 K": [666, 469, 277, 120], "900 K": [733, 535, 340, 163]}, "seebeck_coefficient_by_axis_microvolt_per_K": {"a": {"300 K": [632, 434, 243, 99], "600 K": [740, 542, 346, 168], "900 K": [798, 600, 403, 215]}, "b": {"300 K": [654, 457, 266, 107], "600 K": [754, 555, 358, 172], "900 K": [802, 604, 406, 213]}, "c": {"300 K": [614, 417, 232, 93], "600 K": [727, 529, 334, 159], "900 K": [786, 588, 391, 204]}}, "conductivity_over_relaxation_time_1e18_per_ohm_m_s": {"300 K": [0.017, 0.17, 1.6, 15], "600 K": [0.016, 0.16, 1.6, 15], "900 K": [0.015, 0.15, 1.5, 15]}, "conductivity_over_relaxation_time_by_axis_1e18_per_ohm_m_s": {"a": {"300 K": [0.017, 0.17, 1.6, 15], "600 K": [0.016, 0.16, 1.6, 15], "900 K": [0.016, 0.16, 1.6, 16]}, "b": {"300 K": [0.01, 0.1, 1.1, 12], "600 K": [0.012, 0.12, 1.2, 12], "900 K": [0.012, 0.12, 1.2, 12]}, "c": {"300 K": [0.023, 0.23, 2.2, 19], "600 K": [0.02, 0.2, 2.0, 18], "900 K": [0.019, 0.19, 1.8, 18]}}, "fermi_level_below_the_valence_band_top_eV": {"300 K": [-0.12, -0.06, 0.01, 0.12], "600 K": [-0.3, -0.18, -0.06, 0.1], "900 K": [-0.51, -0.33, -0.15, 0.06]}, "conductivity_mass_in_electron_masses": {"300 K": [1.7, 1.7, 1.7, 1.8], "600 K": [1.8, 1.8, 1.8, 1.8], "900 K": [1.8, 1.8, 1.8, 1.9]}, "seebeck_mass_in_electron_masses": {"300 K": [2.8, 2.9, 3.0, 3.5], "600 K": [3.3, 3.3, 3.4, 3.5], "900 K": [3.4, 3.4, 3.4, 3.5]}, "highest_power_factor_over_relaxation_time_1e10_W_per_m_K2_s": {"300 K": 15, "600 K": 42, "900 K": 67}, "doping_at_that_power_factor_per_cm3": {"300 K": 1e+21, "600 K": 1e+21, "900 K": 1e+21}, "seebeck_coefficient_at_that_power_factor_microvolt_per_K": {"300 K": 101, "600 K": 166, "900 K": 210}, "gap_of_these_bands_eV": 4.37}, "structure": {"cell": {"a": 3.145, "b": 5.438, "c": 5.093}, "sites": [["Ga", "2a", 0, 0.1683, 0], ["Al", "2b", 0.5, 0.3342, 0.4995], ["N", "2a", 0, 0.1734, 0.385], ["N", "2b", 0.5, 0.3404, 0.8712]], "relaxed_in": "r²SCAN", "starting_structure": "an ordered model of a disordered alloy, made by putting other elements into a structure from the Materials Project or the Crystallography Open Database and relaxing it with the learned potential PET-OMat"}, "ground_state": {"method": "r²SCAN", "program": "dft", "energy_above_hull_meV_per_atom": 3, "magnetic_order": "none"}, "notes_on_the_results": {"notes": ["The bands are r²SCAN's, corrected by a fit to HSE06's own levels at 70 k-points. Near the edges the fit misses a point that is left out of it by about 1 meV, on average.", "The bands have a gap of 4.37 eV, against a gap of 3.56 eV in r²SCAN with spin–orbit coupling.", "Within 0.3 eV of their top, the valence bands have maxima at Γ (one valley, shared by 2 bands) and at Γ (one valley, 0.07 eV lower).", "The highest power factor is sought among the dopings of 10¹⁷ to 10²¹ per cm³ that give the coefficient the carriers' own sign, and leave the Fermi level within 0.5 eV of the gap. At 600 and 900 K it is still rising at one of those limits."], "on_the_method": {"known_error": "In our only tests with gaps over 1 eV in r²SCAN, on three oxides and TiCoSb, whose gaps reach 2.2 eV, it fell short of all 14 measured coefficients, typically by a third."}}, "run_times": {"this_property": ["r²SCAN+SOC single point with band energies, 2 runs (8 atoms, 108 k-points): 10 s (bands at 90 k-points) and 11 s (bands at 91 k-points) on 16 vCPUs (AMD EPYC).", "r²SCAN+SOC single point with band energies, 2 runs (8 atoms, 108 k-points): 15 s (bands at 29 k-points) and 16 s (bands at 22 k-points) on 4 vCPUs (AMD EPYC).", "Gaussian-process model of a hybrid's correction to the bands, 3 runs: 2 to 3 s each on 4 vCPUs (AMD EPYC), summing to 7 s.", "HSE06+SOC single point with band energies, 2 runs (8 atoms, 72 k-points, light settings): 57 s (bands at 28 k-points) and 65 s (bands at 20 k-points) on 16 vCPUs (AMD EPYC).", "BoltzTraP2, band interpolation and Boltzmann transport (8 atoms, 14 bands, 190 irreducible k-points): 9 s on 4 vCPUs (AMD EPYC).", "BoltzTraP2, band interpolation and search for valleys (8 atoms, 14 bands, 190 irreducible k-points): 4 s on 4 vCPUs (AMD EPYC).", "Together these used 42 vCPU-minutes."]}}